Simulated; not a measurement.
{"formula": "ScRh6Si4", "space_group": "P-6m2", "property": "Bader charges", "method": {"name": "r²SCAN, with Bader's analysis of the density", "program": "our DFT code", "known_error": "In our tests on over 100 crystals, our DFT code's and VASP's mean charges of an element differed by 0.01 e in the median, and by about 0.3 e at most, in perchlorates, where our DFT code's match a calculation with all the electrons."}, "notes": ["Sites are numbered by element in the order of the structure's list, and are given only where an element's atoms differ by 0.05 e or more.", "A Bader charge is not an oxidation state: in a salt it's usually smaller, and in an alloy it also counts how the atoms share the space.", "Our own script averages the atoms' charges, and gives any maximum of the density on a bond between two like atoms of a non-metal or metalloid to those atoms.", "Electrons between the atoms, as in an electride, count as an atom's unless the density has a maximum there."], "structure": {"cell": {"a": 6.957, "c": 3.691}, "sites": [["Sc", "1a", 0, 0, 0], ["Rh", "3j", 0.5332, 0.4668, 0], ["Rh", "3k", 0.1959, 0.8041, 0.5], ["Si", "1c", "1/3", "2/3", 0], ["Si", "3k", 0.8024, 0.1976, 0.5]], "relaxed_in": "r²SCAN", "starting_structure": "a calculated one from the Open Quantum Materials Database"}, "values": {"mean_charges_e": {"Sc": 1.71, "Rh": -0.8, "Si": 0.77}, "charges_of_unlike_sites_e": {"Rh1": -0.71, "Rh2": -0.89, "Si1": 0.92, "Si2": 0.72}, "mean_basin_volumes_Å3": {"Sc": 11.1, "Rh": 16.8, "Si": 10.6}}, "ground_state": {"method": "r²SCAN", "program": "our DFT code", "energy_above_hull_meV_per_atom": 0, "magnetic_order": "none"}, "run_times": {"this_property": ["Our DFT code, r²SCAN single point with Bader charges (11 atoms, 637 k-points): 64 s on 4 vCPUs (AMD EPYC)."]}}